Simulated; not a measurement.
{"series": "Knocking atoms off bare β-Mo₂N(001), along the normal", "what_changes": "the kicked atoms", "about": "These values are gathered from the members' own records, and the series may have further members that aren't given here. A pair of members is compared in the methods that have both. The methods disagree on it if two put it in opposite orders, each by more than any stated margin, and it's otherwise too close to tell if one is within that margin. Signs are counted likewise. A percentage is null where the mean size is within the margin. Agreement between methods doesn't show that they're right.", "quantities": [{"quantity": "the least kick that takes it off, in eV", "methods_and_checks": ["Molecular dynamics in r²SCAN in VASP, on few k-points, with each threshold found to within 3%. Where surfaces are compared, each has one site, chosen for its few bonds to the host, and beside a foreign atom if any is. It needn't be the easiest site. A group's atoms all get the same velocity, and the threshold for a recoil of just one of them could be quite different. A sample was searched again in other functionals. Three thresholds in r²SCAN were checked against electron-beam damage. A threshold's largest part is the energy to free an atom, which was checked by 24 elements' cohesive energies, without zero-point or spin–orbit terms. In r²SCAN those are a mean of 0.36 eV (6%) off, and the differences between elements 0.51 eV (25%), of which 94% have the right sign. The three thresholds meet the marks that were set beforehand, and those differences miss theirs, of 20%. Neither check has a surface of this sort, so it's unchecked."], "members": [{"member": "Mo from atom 72, with 2 bonds to N", "r²SCAN": 7.63}, {"member": "N from atom 80, with 5 bonds to Mo", "r²SCAN": 8.52}]}, {"quantity": "the frozen removal energy, in eV", "methods_and_checks": ["In VASP, on few k-points. The energy to take the kicked atoms far away with every atom frozen, theirs and the slab's, as single points on the r²SCAN structure. The slab and the free atoms are each neutral, and each the lowest that a few starting spins led to. The other methods start from r²SCAN's electronic states, and only rVV10 has long-range dispersion. Nothing relaxes, so it's more than a desorption energy. It can't be measured."], "members": [{"member": "Mo from atom 72, with 2 bonds to N", "r²SCAN": 7.59, "r²SCAN+rVV10": 8.0, "PBEsol": 9.34, "RPBE": 7.34}, {"member": "N from atom 80, with 5 bonds to Mo", "r²SCAN": 8.26, "r²SCAN+rVV10": 8.39, "PBEsol": 9.17, "RPBE": 7.96}], "agreement": {"margin": 0.1, "all methods": {"on_each_member's_sign": {"agree": 2, "disagree": 0}, "on_each_pair's_order": {"agree": 0, "disagree": 1}}, "r²SCAN+rVV10 against r²SCAN": {"on_each_member's_sign": {"agree": 2, "disagree": 0}, "on_each_pair's_order": {"agree": 1, "disagree": 0}, "mean_difference": 0.27, "mean_absolute_difference_as_percent_of_the_mean_size": 3.4, "mean_absolute_difference_in_changes_between_members_as_percent_of_their_mean_size": 41.8}, "PBEsol against r²SCAN": {"on_each_member's_sign": {"agree": 2, "disagree": 0}, "on_each_pair's_order": {"agree": 0, "disagree": 1}, "mean_difference": 1.33, "mean_absolute_difference_as_percent_of_the_mean_size": 16.8, "mean_absolute_difference_in_changes_between_members_as_percent_of_their_mean_size": 125.4}, "RPBE against r²SCAN": {"on_each_member's_sign": {"agree": 2, "disagree": 0}, "on_each_pair's_order": {"agree": 1, "disagree": 0}, "mean_difference": -0.275, "mean_absolute_difference_as_percent_of_the_mean_size": 3.5, "mean_absolute_difference_in_changes_between_members_as_percent_of_their_mean_size": 7.5}}}]}